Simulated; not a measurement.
{"material": "amorphous SiO₂/largely crystalline HfO₂ with an oxide layer of 75% Ba and 25% Cs", "family": "dipole layers between amorphous silica and largely crystalline hafnia", "design": {"dopant": "Ba", "codopant": "Cs", "share": 25}, "added_cations_1e14_per_cm2": {"Ba": 5.44, "Cs": 1.81}, "method": "Learned potentials made this structure. NEP89 quenched the two films, and PET-MAD relaxed them, and then, with every mass set to 25 u, melted the middle of the stack at 5000 K, held it at 3200 K for 4.5 ps, cooled it to 1400 K in 9 ps and then to 100 K, and relaxed it. r²SCAN at 500 eV (PAW, Γ point, dipole correction) then relaxed it for up to 12 steps, towards 0.12 eV/Å. Atoms tagged 0 stayed where the potentials put them, and those tagged 2 moved as one body. The undoped stacks' and crystalline oxides' values were calculated beforehand in the DFT code, with the same PAW files. A threshold shift is the vacuum step of a blank, which is the same stack with a layer of HfO₂, less this stack's.", "check_against_measurements": "This method missed its check: for six elements, differences between mean shifts were 0.32 V off, where 0.25 was allowed and predicting no change gives 0.44. That supports a large change's direction, and not its size. The other quantities are unchecked. No measured shift was compared for Ba. No measured shift was compared for Cs.", "limits": "There is no silicon channel, gate metal or fixed charge, and the layer was put at the interface by hand. The potentials have no explicit long-range electrostatics. PET-MAD's energies favour large dipoles more than r²SCAN's do, so it probably exaggerates differences between layers. The slab's free faces can set its gap. The melt's height is fixed by an assumed volume for each oxide, which the added thickness mostly repeats.", "note": "This is one small glass. Its step scatters from glass to glass by 0.6 to 1.2 V, depending on the layer, so only the mean of many is a prediction. A state's shares are as the DFT code divides it among the atoms, and another division would give other shares.", "zero_of_the_shifts": "The blank only adds HfO₂ to HfO₂, which should shift nothing, yet its vacuum step lies 0.26 ± 0.05 V from that of the stack with no layer, for an unknown cause. So the zero of these shifts is unsure by about that much, and those from the blank were mostly more negative than the measured ones.", "threshold_shift_of_all_cells_V": {"mean": -1.542, "standard_error": 0.089, "cells": 127, "mean_from_the_stack_with_no_layer": -1.273}, "r2SCAN": {"vacuum_step_hafnia_less_silica_eV": 1.106, "slab_gap_eV": 3.015, "highest_filled_state_shares": {"O": 0.93, "Si": 0.0, "Hf": 0.03, "Ba": 0.04, "Cs": 0.01}, "lowest_empty_state_shares": {"O": 0.65, "Si": 0.2, "Hf": 0.0, "Ba": 0.09, "Cs": 0.05}, "threshold_shift_V": -2.65, "largest_force_left_eV_per_angstrom": 0.097, "dopants": {"Ba": {"effective_coordination_number": 5.0, "oxygen_bond_angstrom": 2.631, "share_of_its_oxygens_on_Si": 0.3, "share_of_its_oxygens_on_Hf": 0.7}, "Cs": {"effective_coordination_number": 6.13, "oxygen_bond_angstrom": 3.122, "share_of_its_oxygens_on_Si": 0.86, "share_of_its_oxygens_on_Hf": 0.14}}, "Si_O_Si_bridges": 46, "oxygens_on_one_Si": 4, "O_O_bonds": 0}, "structure_from_the_learned_potentials": {"cell_angstrom": [10.5, 10.5, 30.0], "elements": "O Si Si Si O O O Si O O O O O O O Si O O Si Si O O Si O O Si O O Si O Si O Si O Si O O O Si O O O O O Si Si O O O Si O O O O Si O O Si O O O O O Si O Si O Si Si Si O O O O O Hf O Hf O O Hf Hf Hf Hf Hf O O O Hf O O O O Hf O Hf O O O O O O O O O O O O O Hf O Hf Hf O Hf Hf O O O O Hf Hf O O O Hf O O Hf O Hf Hf Hf O O O Hf O O O O Hf O O O O Ba Ba O Ba Cs O O O Ba Ba Ba O Cs", "tags": "111010100110101011000100100011101000011111101111011010101000010100111010111121111111212121222221221212221222122122211111211122211122221122122121111111111111111", "positions_angstrom": [[9.983, 0.041, 12.236], [5.813, 9.203, 10.242], [9.766, 8.96, 12.176], [6.634, 8.382, 7.507], [5.543, 0.306, 10.462], [3.826, 2.789, 8.822], [8.089, 1.84, 12.49], [9.465, 2.589, 8.275], [0.504, 2.255, 7.811], [6.916, 6.631, 13.591], [9.645, 8.521, 10.606], [0.215, 10.23, 7.768], [1.709, 8.747, 9.838], [9.564, 5.928, 6.087], [4.356, 8.545, 9.914], [0.152, 10.073, 6.133], [1.477, 5.759, 13.348], [6.344, 3.123, 10.832], [8.408, 1.641, 5.838], [4.251, 2.934, 7.282], [5.741, 6.997, 7.509], [3.372, 10.174, 11.708], [5.97, 5.375, 7.43], [7.142, 5.053, 6.366], [6.119, 5.598, 11.514], [5.689, 0.572, 6.1], [8.088, 7.968, 6.964], [10.138, 7.206, 8.398], [0.536, 2.387, 10.626], [2.894, 7.625, 11.948], [5.736, 4.571, 10.334], [8.391, 1.663, 7.473], [3.213, 3.335, 10.19], [6.766, 9.087, 8.949], [2.854, 0.858, 6.146], [1.548, 0.157, 5.474], [4.211, 0.313, 5.43], [1.188, 1.023, 10.004], [0.348, 7.78, 9.774], [5.466, 1.484, 12.728], [4.105, 4.659, 10.412], [6.148, 9.057, 14.248], [1.61, 3.575, 10.286], [4.683, 4.481, 6.983], [6.888, 8.237, 13.13], [3.042, 8.788, 10.83], [6.386, 8.516, 11.588], [9.567, 2.563, 9.903], [3.076, 2.492, 6.221], [6.663, 2.569, 12.326], [0.822, 6.551, 10.761], [6.43, 4.784, 8.866], [8.489, 8.578, 13.071], [9.149, 4.119, 7.878], [5.958, 5.364, 13.164], [2.651, 0.53, 7.756], [0.531, 8.181, 12.824], [9.586, 7.378, 6.864], [9.504, 0.503, 5.439], [8.792, 3.213, 5.439], [6.974, 1.133, 5.249], [3.546, 2.189, 11.284], [6.045, 9.573, 6.594], [4.464, 0.882, 11.524], [5.433, 1.809, 7.137], [8.686, 4.574, 6.384], [0.202, 2.447, 12.201], [9.635, 1.439, 12.976], [1.459, 6.894, 12.285], [1.196, 0.878, 8.39], [6.717, 3.853, 13.342], [10.424, 8.464, 5.967], [8.443, 2.514, 21.161], [3.276, 2.575, 19.003], [1.431, 2.913, 21.002], [8.597, 6.56, 19.375], [10.139, 1.299, 22.935], [3.301, 3.76, 20.575], [4.811, 7.816, 21.064], [5.289, 4.742, 19.816], [4.776, 0.992, 18.627], [9.973, 3.788, 20.627], [10.114, 9.368, 20.512], [6.541, 9.164, 20.494], [6.639, 5.078, 24.324], [3.107, 7.973, 18.973], [4.89, 9.03, 24.688], [4.858, 2.618, 21.208], [4.89, 7.662, 23.218], [6.514, 2.158, 19.147], [3.135, 3.827, 22.738], [6.639, 6.546, 22.929], [10.142, 3.827, 22.741], [10.138, 5.076, 24.327], [3.137, 1.298, 22.933], [8.186, 0.786, 18.415], [4.886, 3.78, 24.689], [1.392, 9.026, 24.69], [4.859, 6.365, 17.343], [10.138, 6.546, 22.934], [1.288, 1.653, 17.037], [1.391, 3.78, 24.701], [1.388, 0.969, 24.751], [8.389, 0.973, 24.749], [1.346, 0.034, 20.7], [8.385, 6.224, 24.748], [6.646, 3.825, 22.741], [4.89, 0.971, 24.742], [2.847, 5.55, 19.846], [4.89, 2.412, 23.217], [6.646, 9.075, 22.735], [1.399, 1.457, 19.005], [1.388, 7.661, 23.215], [1.388, 6.223, 24.748], [8.39, 7.663, 23.216], [1.379, 6.802, 19.063], [5.029, 1.575, 16.766], [6.361, 10.103, 18.522], [10.453, 5.56, 19.83], [1.359, 7.964, 21.013], [10.139, 10.323, 24.321], [3.038, 9.351, 20.526], [2.974, 0.029, 18.729], [1.364, 6.211, 17.201], [3.141, 6.547, 22.933], [6.641, 10.326, 24.32], [10.141, 9.076, 22.734], [8.237, 10.297, 20.365], [6.66, 3.437, 20.66], [8.468, 7.86, 21.086], [1.388, 2.414, 23.224], [8.391, 2.416, 23.222], [3.138, 10.323, 24.32], [8.394, 3.781, 24.699], [10.184, 0.187, 18.794], [8.087, 4.842, 20.275], [3.138, 5.075, 24.325], [6.643, 1.297, 22.93], [4.85, 10.345, 20.569], [4.891, 6.223, 24.751], [8.392, 9.03, 24.691], [4.666, 6.617, 19.306], [3.138, 9.075, 22.733], [8.368, 10.059, 16.822], [9.772, 1.45, 14.53], [4.642, 5.261, 13.995], [6.996, 0.91, 15.209], [3.074, 6.667, 15.45], [8.259, 5.904, 17.538], [6.888, 7.953, 16.662], [2.943, 2.444, 14.794], [10.121, 8.006, 18.943], [6.641, 7.481, 19.254], [10.297, 2.821, 18.988], [0.261, 10.018, 16.353], [6.209, 4.024, 17.217], [10.189, 3.842, 16.738], [8.167, 2.302, 17.074], [9.122, 5.106, 11.739]]}, "structure_after_r2SCAN": {"cell_angstrom": [10.5, 10.5, 30.0], "elements": "O Si Si Si O O O Si O O O O O O O Si O O Si Si O O Si O O Si O O Si O Si O Si O Si O O O Si O O O O O Si Si O O O Si O O O O Si O O Si O O O O O Si O Si O Si Si Si O O O O O Hf O Hf O O Hf Hf Hf Hf Hf O O O Hf O O O O Hf O Hf O O O O O O O O O O O O O Hf O Hf Hf O Hf Hf O O O O Hf Hf O O O Hf O O Hf O Hf Hf Hf O O O Hf O O O O Hf O O O O Ba Ba O Ba Cs O O O Ba Ba Ba O Cs", "tags": "111010100110101011000100100011101000011111101111011010101000010100111010111121111111212121222221221212221222122122211111211122211122221122122121111111111111111", "positions_angstrom": [[9.656, 0.042, 12.219], [5.8, 9.209, 10.235], [9.714, 8.956, 12.119], [6.634, 8.382, 7.507], [5.497, 0.308, 10.42], [3.826, 2.789, 8.822], [8.028, 2.021, 12.543], [9.465, 2.589, 8.275], [0.504, 2.255, 7.811], [6.7, 6.664, 13.636], [9.637, 8.592, 10.531], [0.215, 10.23, 7.768], [1.715, 8.663, 9.797], [9.564, 5.928, 6.087], [4.362, 8.515, 9.885], [0.152, 10.073, 6.133], [1.356, 5.896, 13.418], [6.278, 3.139, 10.837], [8.408, 1.641, 5.838], [4.251, 2.934, 7.282], [5.741, 6.997, 7.509], [3.351, 10.128, 11.669], [5.97, 5.375, 7.43], [7.142, 5.053, 6.366], [6.087, 5.639, 11.496], [5.689, 0.572, 6.1], [8.088, 7.968, 6.964], [10.138, 7.206, 8.398], [0.507, 2.373, 10.631], [2.894, 7.558, 11.892], [5.723, 4.594, 10.335], [8.391, 1.663, 7.473], [3.198, 3.33, 10.194], [6.766, 9.087, 8.949], [2.854, 0.858, 6.146], [1.548, 0.157, 5.474], [4.211, 0.313, 5.43], [1.166, 1.004, 10.0], [0.315, 7.752, 9.789], [5.421, 1.461, 12.707], [4.083, 4.663, 10.388], [6.287, 9.199, 14.191], [1.593, 3.554, 10.288], [4.683, 4.481, 6.983], [6.892, 8.235, 13.114], [3.039, 8.737, 10.796], [6.382, 8.547, 11.578], [9.55, 2.543, 9.892], [3.076, 2.492, 6.221], [6.553, 2.621, 12.349], [0.693, 6.535, 10.825], [6.43, 4.784, 8.866], [8.534, 8.275, 12.978], [9.149, 4.119, 7.878], [5.748, 5.426, 13.129], [2.651, 0.53, 7.756], [0.598, 8.356, 12.717], [9.586, 7.378, 6.864], [9.504, 0.503, 5.439], [8.792, 3.213, 5.439], [6.974, 1.133, 5.249], [3.515, 2.161, 11.259], [6.045, 9.573, 6.594], [4.431, 0.855, 11.512], [5.433, 1.809, 7.137], [8.686, 4.574, 6.384], [0.176, 2.376, 12.2], [9.527, 1.456, 12.985], [1.418, 6.957, 12.283], [1.196, 0.878, 8.39], [6.465, 3.899, 13.368], [10.424, 8.464, 5.967], [8.133, 2.633, 21.126], [3.056, 2.71, 18.96], [1.161, 3.035, 20.849], [8.337, 6.662, 19.332], [9.868, 1.397, 22.878], [3.067, 3.899, 20.515], [4.533, 7.931, 20.991], [5.026, 4.884, 19.756], [4.576, 1.134, 18.627], [9.678, 3.864, 20.586], [9.89, 9.444, 20.485], [6.335, 9.307, 20.437], [6.368, 5.176, 24.266], [2.844, 8.098, 18.884], [4.62, 9.128, 24.631], [4.605, 2.731, 21.138], [4.62, 7.76, 23.16], [6.3, 2.335, 19.083], [2.864, 3.925, 22.681], [6.368, 6.644, 22.872], [9.872, 3.925, 22.684], [9.868, 5.174, 24.269], [2.866, 1.396, 22.875], [8.097, 1.047, 18.439], [4.615, 3.878, 24.631], [1.121, 9.124, 24.632], [4.66, 6.519, 17.282], [9.867, 6.644, 22.876], [1.012, 1.877, 17.12], [1.12, 3.878, 24.643], [1.117, 1.067, 24.693], [8.118, 1.071, 24.692], [1.128, 0.129, 20.746], [8.115, 6.322, 24.69], [6.375, 3.923, 22.683], [4.619, 1.069, 24.685], [2.595, 5.677, 19.762], [4.619, 2.51, 23.16], [6.376, 9.173, 22.677], [1.174, 1.557, 19.076], [1.118, 7.759, 23.158], [1.117, 6.321, 24.69], [8.119, 7.761, 23.158], [1.124, 6.906, 18.994], [4.781, 1.647, 16.736], [6.183, 10.274, 18.506], [10.204, 5.488, 19.496], [1.093, 8.029, 20.931], [9.868, 10.421, 24.264], [2.813, 9.447, 20.489], [2.73, 0.168, 18.726], [1.142, 6.414, 17.091], [2.87, 6.645, 22.876], [6.371, 10.424, 24.262], [9.87, 9.174, 22.676], [8.046, 10.437, 20.332], [6.391, 3.591, 20.623], [8.221, 7.972, 21.021], [1.118, 2.512, 23.167], [8.12, 2.514, 23.165], [2.867, 10.421, 24.262], [8.123, 3.879, 24.642], [10.068, 0.19, 18.778], [7.861, 4.993, 20.314], [2.867, 5.173, 24.267], [6.372, 1.395, 22.873], [4.618, 10.454, 20.522], [4.62, 6.321, 24.693], [8.122, 9.128, 24.634], [4.408, 6.759, 19.252], [2.868, 9.173, 22.676], [8.25, 10.293, 16.859], [9.725, 1.465, 14.526], [4.372, 5.374, 13.855], [6.84, 1.08, 15.264], [2.933, 6.88, 15.485], [7.97, 6.027, 17.491], [6.714, 8.186, 16.705], [2.698, 2.657, 14.928], [9.855, 8.057, 18.903], [6.4, 7.61, 19.218], [9.744, 2.658, 19.053], [0.149, 10.136, 16.408], [5.958, 4.18, 17.168], [9.976, 4.065, 16.927], [7.937, 2.514, 17.004], [9.206, 5.107, 12.658]]}, "run_times": ["melt and quench of 2 cells with the learned potential PET-MAD, 64 runs (159 atoms): 1,975 to 6,452 s each on 4 vCPUs (AMD EPYC, Intel Xeon).", "r²SCAN relaxation, 127 runs (159 atoms): 155 to 1,009 s each on 16 vCPUs (AMD EPYC, Intel Xeon).", "HSE06 single point, 4 runs (159 atoms): 439 to 896 s each on 16 vCPUs (AMD EPYC, Intel Xeon).", "r²SCAN relaxation (159 atoms): 468 s on 16 vCPUs (AMD EPYC)."]}